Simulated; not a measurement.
{"material": "amorphous HfO₂ on monolayer MoTe₂", "family": "amorphous insulators on monolayer channels", "design": {"channel": "MoTe2", "host": "Hf", "guest": null, "share": 0.3, "nitrogen": 0}, "what": "one periodic stack of amorphous HfO₂ and monolayer MoTe₂, with two interfaces", "formula": "Hf45Mo12H8O94Te24", "method": "A stack is periodic, with one perfect trigonal prismatic sheet of 12 formula units between the two faces of a film of the insulator. The film was melted and quenched alone by the learned potential PET-MAD, with every mass set to 25 u, and four hydrogens on each face, which extra anions balance (two H₂O in an oxide). Restraints kept it within 21 Å, the anions apart, and each hydrogen on an anion near its face. That potential, with D3's dispersion, laid the sheet on the film and set the stack's height. Then r²SCAN+rVV10 relaxed its atoms for up to about eight steps at Γ, and r²SCAN at one other k-point lined up the sheet and the film's middle by the potentials at their atoms. The insulator's edges are medians over 6 cells of the glass alone, which PET-MAD quenched and r²SCAN relaxed. They are from PBE0 with 1/ε∞ of exact exchange, in one snapshot of PET-MAD's zero-point and 300 K vibrations. The sheet is cut from the 2H crystal, as r²SCAN+rVV10 relaxes that. Its edges are the free sheet's in HSE06, each moved as spin–orbit coupling moves r²SCAN's. The code is our DFT code, but for the crystal, the spin–orbit shifts and the glass's ε∞, which are VASP's.", "check_against_measurements": {"summary": "This method failed its check, against 20 barriers for holes by photoemission on MoS₂ and WS₂ of one or more layers. A change of insulator was 1.31 eV off (root mean square), where 0.5 was allowed and predicting no change gives 1.28. The values were 1.0 eV off, and the worst, one each of TiO₂ and ZnO, 2.5 eV. Three changes of channel on silica were 0.95 eV off, against 0.57. Six conduction edges by internal photoemission were from 0.4 eV too low to 1.4 eV too high. These figures are from before hydrogen was tethered to the anions in the melt. The channel's gap, which the barrier for electrons subtracts, is unchecked, as are the density, the permittivity and the bonds.", "properties": {}}, "caveats": ["The barriers rest on the dipoles of the film's faces, which the potential and the assumed amount of hydrogen set, and the standard errors leave that out. The potential feels no long-range field, and nothing keeps a film unpolarised. So a stack's barriers are for the film's middle, between faces whose own can differ by 2 eV. An insulator that is grown on a sheet may meet it quite differently, and its screening of the sheet's gap isn't included.", "A stack has a gap if r²SCAN gives it over 0.3 eV at its one k-point. The others are averaged in, and the mean is unsound if they are the majority.", "By our own rule, a cell is partly crystallised if its cations' strongest Bragg peak is over half a perfect crystal's. Glassy ones have 0.15 to 0.4 of it, and some lie between.", "The hybrid's gaps of these glasses can miss those of real films by about 2 eV either way. Silica's is 9.9 eV against a measured 8.9 (Afanas'ev and Stesmans, 2000).", "The quick quench leaves defects in some films, such as molecules of water, or silicon with under four anions."], "this_stack": {"electron_barrier_ev": 1.925, "hole_barrier_ev": 2.934, "r2scan_gap_at_one_k_point_ev": 1.502}, "mean_of_all_stacks": {"electron_barrier_ev": 1.716, "hole_barrier_ev": 3.143, "percent_with_a_gap": 100.0}, "partly_crystallised": false, "strongest_bragg_peak_of_the_cations": 0.256, "closest_pair_across_without_hydrogen": {"atoms": "Te–O", "angstrom": 3.21}, "hydrogens_on_no_anion": 0, "quench_ps": 13.8, "structure_from_learned_potential": {"lattice_angstrom": [[12.271, 0.0, 0.0], [-6.135, 10.627, 0.0], [0.0, 0.0, 23.77]], "sites_fractional": [["Mo", 0.1493, 0.6564, 0.0748], ["Te", 0.817, 0.3237, 0.0019], ["Te", 0.8183, 0.3264, 0.1537], ["Mo", 0.3169, 0.9908, 0.0757], ["Te", 0.982, 0.6564, 0.9996], ["Te", 0.985, 0.6575, 0.1513], ["Mo", 0.1504, 0.1576, 0.0778], ["Te", 0.8157, 0.8245, 0.0024], ["Te", 0.8189, 0.8227, 0.1538], ["Mo", 0.3187, 0.4924, 0.0775], ["Te", 0.9807, 0.1555, 0.0039], ["Te", 0.9864, 0.1597, 0.1545], ["Mo", 0.4827, 0.823, 0.078], ["Te", 0.1507, 0.4878, 0.0009], ["Te", 0.1514, 0.493, 0.152], ["Mo", 0.4846, 0.3246, 0.0773], ["Te", 0.1498, 0.9917, 0.0008], ["Te", 0.1514, 0.99, 0.1517], ["Mo", 0.6503, 0.6579, 0.0779], ["Te", 0.3182, 0.3251, 0.0024], ["Te", 0.3176, 0.3246, 0.1528], ["Mo", 0.8195, 0.991, 0.0801], ["Te", 0.485, 0.6587, 0.0016], ["Te", 0.4838, 0.6581, 0.1537], ["Mo", 0.6515, 0.1603, 0.079], ["Te", 0.319, 0.8244, 0.0003], ["Te", 0.3126, 0.8219, 0.1503], ["Mo", 0.8171, 0.4911, 0.0767], ["Te", 0.4865, 0.1589, 0.0018], ["Te", 0.4813, 0.1561, 0.1529], ["Mo", 0.9842, 0.8238, 0.0763], ["Te", 0.6504, 0.4918, 0.0012], ["Te", 0.6507, 0.4907, 0.1527], ["Mo", 0.9836, 0.3243, 0.0781], ["Te", 0.6537, 0.9935, 0.0067], ["Te", 0.65, 0.9907, 0.154], ["O", 0.9163, 0.784, 0.4504], ["O", 0.9193, 0.7786, 0.6609], ["O", 0.4761, 0.2171, 0.4033], ["O", 0.463, 0.7554, 0.3658], ["Hf", 0.1028, 0.1573, 0.7142], ["Hf", 0.8461, 0.1555, 0.4949], ["Hf", 0.9844, 0.335, 0.6145], ["O", 0.8453, 0.2936, 0.5486], ["Hf", 0.094, 0.3514, 0.8343], ["O", 0.1553, 0.9723, 0.8409], ["O", 0.6498, 0.7465, 0.6921], ["Hf", 0.564, 0.477, 0.5419], ["Hf", 0.6896, 0.5895, 0.8088], ["O", 0.686, 0.7168, 0.4057], ["O", 0.4969, 0.3654, 0.7106], ["O", 0.2819, 0.5665, 0.4437], ["Hf", 0.0777, 0.8239, 0.4929], ["O", 0.2391, 0.3062, 0.4646], ["O", 0.7402, 0.5784, 0.7265], ["Hf", 0.4078, 0.3452, 0.4225], ["O", 0.7147, 0.0938, 0.7907], ["Hf", 0.3977, 0.8619, 0.3387], ["O", 0.0061, 0.3826, 0.7703], ["O", 0.0308, 0.9073, 0.5609], ["O", 0.8158, 0.2298, 0.6608], ["O", 0.3027, 0.5609, 0.5616], ["O", 0.2944, 0.9784, 0.6063], ["Hf", 0.3676, 0.1196, 0.542], ["O", 0.6863, 0.0045, 0.5361], ["O", 0.991, 0.0032, 0.3785], ["Hf", 0.5735, 0.9845, 0.4527], ["O", 0.815, 0.5475, 0.8399], ["O", 0.023, 0.2501, 0.6809], ["O", 0.441, 0.4176, 0.6123], ["O", 0.0187, 0.2885, 0.462], ["O", 0.0074, 0.1802, 0.7888], ["O", 0.5261, 0.561, 0.7622], ["O", 0.2734, 0.4315, 0.8183], ["O", 0.2613, 0.1862, 0.7883], ["Hf", 0.5333, 0.9783, 0.803], ["Hf", 0.1888, 0.66, 0.5973], ["Hf", 0.4842, 0.7623, 0.7061], ["O", 0.6445, 0.6736, 0.8717], ["O", 0.0499, 0.6554, 0.4437], ["O", 0.7635, 0.8318, 0.5115], ["O", 0.1104, 0.2101, 0.8839], ["O", 0.2716, 0.324, 0.6968], ["Hf", 0.2845, 0.4546, 0.6301], ["O", 0.0038, 0.4219, 0.8756], ["Hf", 0.8329, 0.8927, 0.4336], ["Hf", 0.8988, 0.4921, 0.5232], ["O", 0.4937, 0.1282, 0.8037], ["O", 0.9131, 0.1417, 0.5788], ["O", 0.3406, 0.7842, 0.6366], ["O", 0.4865, 0.0863, 0.4902], ["O", 0.2353, 0.0087, 0.4877], ["Hf", 0.7676, 0.5986, 0.4226], ["O", 0.5689, 0.8733, 0.6284], ["O", 0.4546, 0.8982, 0.2604], ["O", 0.1375, 0.3131, 0.5752], ["Hf", 0.1162, 0.9058, 0.6475], ["O", 0.2219, 0.0833, 0.6923], ["O", 0.4989, 0.2239, 0.6033], ["Hf", 0.6981, 0.2888, 0.6119], ["O", 0.048, 0.8328, 0.2946], ["Hf", 0.3764, 0.2356, 0.6566], ["O", 0.3018, 0.9851, 0.3325], ["O", 0.4209, 0.4807, 0.3737], ["Hf", 0.089, 0.182, 0.4174], ["O", 0.9922, 0.6007, 0.742], ["O", 0.9454, 0.6704, 0.544], ["O", 0.7286, 0.6036, 0.5075], ["Hf", 0.3482, 0.0365, 0.4143], ["O", 0.5634, 0.8239, 0.7835], ["O", 0.209, 0.7089, 0.3576], ["O", 0.1962, 0.8822, 0.7206], ["O", 0.1406, 0.4961, 0.6439], ["O", 0.1041, 0.6588, 0.8372], ["Hf", 0.694, 0.8362, 0.841], ["O", 0.7018, 0.367, 0.6828], ["Hf", 0.8185, 0.7389, 0.5699], ["Hf", 0.0564, 0.0959, 0.5677], ["O", 0.4683, 0.5107, 0.4825], ["Hf", 0.4873, 0.6392, 0.4163], ["O", 0.811, 0.4504, 0.4488], ["Hf", 0.9269, 0.4842, 0.8144], ["O", 0.1347, 0.8844, 0.4053], ["O", 0.0235, 0.03, 0.6477], ["Hf", 0.5861, 0.564, 0.6756], ["O", 0.491, 0.939, 0.72], ["O", 0.4225, 0.5893, 0.6713], ["O", 0.5271, 0.0219, 0.3771], ["O", 0.325, 0.8929, 0.8063], ["O", 0.549, 0.3881, 0.8133], ["O", 0.4598, 0.2944, 0.5023], ["O", 0.9763, 0.0629, 0.486], ["O", 0.2451, 0.1663, 0.5824], ["O", 0.6, 0.6504, 0.5817], ["O", 0.7753, 0.3274, 0.7786], ["O", 0.7121, 0.1833, 0.456], ["O", 0.6877, 0.38, 0.5402], ["O", 0.7527, 0.0036, 0.4323], ["O", 0.7794, 0.7868, 0.7822], ["O", 0.3598, 0.8737, 0.434], ["O", 0.0004, 0.9823, 0.7543], ["O", 0.5165, 0.794, 0.4805], ["O", 0.2067, 0.7613, 0.5243], ["Hf", 0.4426, 0.9755, 0.6469], ["O", 0.7297, 0.5719, 0.6193], ["Hf", 0.2323, 0.6963, 0.4482], ["O", 0.3092, 0.682, 0.7425], ["O", 0.2439, 0.1547, 0.3914], ["Hf", 0.8795, 0.5846, 0.674], ["O", 0.1482, 0.1201, 0.2719], ["Hf", 0.3881, 0.3862, 0.7781], ["Hf", 0.6074, 0.8076, 0.553], ["Hf", 0.0312, 0.0435, 0.8346], ["Hf", 0.1452, 0.0133, 0.3332], ["O", 0.6104, 0.0963, 0.6161], ["O", 0.0927, 0.2691, 0.3471], ["Hf", 0.861, 0.2109, 0.744], ["Hf", 0.3047, 0.0425, 0.7712], ["Hf", 0.747, 0.0374, 0.6255], ["Hf", 0.1902, 0.4278, 0.5016], ["Hf", 0.6279, 0.2921, 0.4592], ["Hf", 0.0518, 0.7222, 0.3628], ["O", 0.8695, 0.9604, 0.8698], ["O", 0.8083, 0.0251, 0.7041], ["O", 0.6058, 0.4389, 0.4209], ["Hf", 0.835, 0.873, 0.702], ["O", 0.0718, 0.5006, 0.531], ["O", 0.4438, 0.1303, 0.7037], ["O", 0.7898, 0.8872, 0.6118], ["O", 0.5812, 0.9166, 0.8773], ["Hf", 0.194, 0.7352, 0.7622], ["O", 0.8706, 0.6172, 0.3548], ["O", 0.8971, 0.4636, 0.616], ["O", 0.0833, 0.7172, 0.6388], ["Hf", 0.5998, 0.2926, 0.7572], ["H", 0.9682, 0.7989, 0.2756], ["H", 0.1331, 0.188, 0.2824], ["H", 0.1199, 0.3571, 0.3441], ["H", 0.473, 0.979, 0.2461], ["H", 0.6103, 0.9694, 0.9104], ["H", 0.1875, 0.2397, 0.9049], ["H", 0.1458, 0.6562, 0.8709], ["H", 0.1378, 0.8937, 0.8577]]}, "structure_after_r2scan": {"lattice_angstrom": [[12.271, 0.0, 0.0], [-6.135, 10.627, 0.0], [0.0, 0.0, 23.77]], "sites_fractional": [["Mo", 0.1021, 0.7121, 0.0732], ["Te", 0.7695, 0.3617, 0.9938], ["Te", 0.7695, 0.3625, 0.1528], ["Mo", 0.2853, 0.0279, 0.073], ["Te", 0.9347, 0.6938, 0.9932], ["Te", 0.9349, 0.6954, 0.1516], ["Mo", 0.1008, 0.2085, 0.0733], ["Te", 0.7642, 0.8598, 0.995], ["Te", 0.7682, 0.8603, 0.1526], ["Mo", 0.2841, 0.529, 0.0744], ["Te", 0.9341, 0.1942, 0.9945], ["Te", 0.9365, 0.1954, 0.1528], ["Mo", 0.4181, 0.844, 0.0742], ["Te", 0.103, 0.5297, 0.0051], ["Te", 0.1012, 0.5292, 0.1427], ["Mo", 0.421, 0.3455, 0.0747], ["Te", 0.1013, 0.0263, 0.0041], ["Te", 0.1001, 0.0246, 0.1412], ["Mo", 0.6, 0.7087, 0.0741], ["Te", 0.2711, 0.3634, 0.9968], ["Te", 0.2673, 0.3601, 0.1528], ["Mo", 0.7857, 0.0284, 0.0741], ["Te", 0.4345, 0.694, 0.9947], ["Te", 0.4344, 0.6932, 0.1534], ["Mo", 0.6024, 0.2137, 0.0739], ["Te", 0.2696, 0.8613, 0.9942], ["Te", 0.2682, 0.8616, 0.153], ["Mo", 0.7849, 0.5279, 0.0732], ["Te", 0.4358, 0.1965, 0.9944], ["Te", 0.4342, 0.1934, 0.1535], ["Mo", 0.9173, 0.8437, 0.0722], ["Te", 0.6018, 0.5272, 0.0049], ["Te", 0.603, 0.5278, 0.143], ["Mo", 0.9194, 0.3458, 0.0735], ["Te", 0.6018, 0.0299, 0.0074], ["Te", 0.6032, 0.0302, 0.1415], ["O", 0.9275, 0.7738, 0.4519], ["O", 0.9336, 0.7708, 0.6628], ["O", 0.4879, 0.2119, 0.4029], ["O", 0.4537, 0.7427, 0.3732], ["Hf", 0.1146, 0.1487, 0.7151], ["Hf", 0.8534, 0.1445, 0.4964], ["Hf", 0.9963, 0.3277, 0.6146], ["O", 0.8499, 0.2802, 0.5502], ["Hf", 0.1046, 0.341, 0.8344], ["O", 0.169, 0.9606, 0.8412], ["O", 0.6643, 0.7368, 0.6926], ["Hf", 0.574, 0.4699, 0.5421], ["Hf", 0.7017, 0.5812, 0.8098], ["O", 0.6952, 0.7086, 0.4073], ["O", 0.5081, 0.3545, 0.7123], ["O", 0.2897, 0.5544, 0.4456], ["Hf", 0.0913, 0.8119, 0.4932], ["O", 0.2497, 0.2983, 0.4658], ["O", 0.7522, 0.5683, 0.7275], ["Hf", 0.4177, 0.3382, 0.4235], ["O", 0.7257, 0.0864, 0.7902], ["Hf", 0.4076, 0.862, 0.3358], ["O", 0.0183, 0.3736, 0.7699], ["O", 0.0417, 0.8961, 0.5618], ["O", 0.8281, 0.2209, 0.6615], ["O", 0.313, 0.5515, 0.5636], ["O", 0.3052, 0.9671, 0.6062], ["Hf", 0.3787, 0.1101, 0.5433], ["O", 0.7001, 0.9947, 0.5383], ["O", 0.0014, 0.9957, 0.3789], ["Hf", 0.5839, 0.9773, 0.4499], ["O", 0.8279, 0.5394, 0.8397], ["O", 0.038, 0.2431, 0.6807], ["O", 0.4543, 0.4078, 0.6135], ["O", 0.0277, 0.2766, 0.4648], ["O", 0.02, 0.1703, 0.7884], ["O", 0.5368, 0.5512, 0.7625], ["O", 0.2841, 0.421, 0.8191], ["O", 0.2741, 0.1766, 0.7897], ["Hf", 0.5459, 0.968, 0.805], ["Hf", 0.2045, 0.6527, 0.5969], ["Hf", 0.4998, 0.7532, 0.7078], ["O", 0.6564, 0.6636, 0.8726], ["O", 0.0709, 0.6509, 0.4428], ["O", 0.7732, 0.8216, 0.5123], ["O", 0.1138, 0.1985, 0.8844], ["O", 0.2845, 0.3155, 0.6983], ["Hf", 0.2939, 0.4453, 0.6328], ["O", 0.0134, 0.41, 0.8754], ["Hf", 0.8445, 0.8835, 0.4351], ["Hf", 0.9064, 0.4804, 0.5259], ["O", 0.5056, 0.1187, 0.8043], ["O", 0.9263, 0.1347, 0.5798], ["O", 0.3531, 0.776, 0.6384], ["O", 0.4974, 0.0821, 0.489], ["O", 0.2437, 0.9984, 0.4895], ["Hf", 0.7778, 0.5908, 0.4245], ["O", 0.5828, 0.862, 0.63], ["O", 0.4537, 0.8686, 0.2574], ["O", 0.1518, 0.3029, 0.5767], ["Hf", 0.1301, 0.897, 0.6482], ["O", 0.2348, 0.0745, 0.6938], ["O", 0.5087, 0.2101, 0.6043], ["Hf", 0.7076, 0.277, 0.6133], ["O", 0.0618, 0.8274, 0.295], ["Hf", 0.3889, 0.2262, 0.6579], ["O", 0.3155, 0.9789, 0.3342], ["O", 0.4341, 0.4745, 0.3746], ["Hf", 0.0988, 0.1729, 0.4197], ["O", 0.0055, 0.5925, 0.7424], ["O", 0.9591, 0.6606, 0.544], ["O", 0.7409, 0.5955, 0.5094], ["Hf", 0.3537, 0.0336, 0.4157], ["O", 0.5776, 0.8157, 0.7856], ["O", 0.2209, 0.7066, 0.3554], ["O", 0.2142, 0.8738, 0.7199], ["O", 0.1526, 0.4883, 0.6454], ["O", 0.1194, 0.6466, 0.8379], ["Hf", 0.7075, 0.8273, 0.8437], ["O", 0.7099, 0.3558, 0.6834], ["Hf", 0.8329, 0.7331, 0.5708], ["Hf", 0.0677, 0.087, 0.5689], ["O", 0.4771, 0.5039, 0.4837], ["Hf", 0.4952, 0.6309, 0.4178], ["O", 0.822, 0.4425, 0.4509], ["Hf", 0.9394, 0.4754, 0.815], ["O", 0.1427, 0.8779, 0.4051], ["O", 0.037, 0.0218, 0.6484], ["Hf", 0.5983, 0.5537, 0.6763], ["O", 0.5061, 0.9297, 0.7216], ["O", 0.4358, 0.5808, 0.6717], ["O", 0.5523, 0.0106, 0.3726], ["O", 0.3379, 0.883, 0.8072], ["O", 0.5621, 0.3798, 0.8149], ["O", 0.467, 0.2845, 0.5035], ["O", 0.9872, 0.051, 0.4872], ["O", 0.2565, 0.1555, 0.5842], ["O", 0.6102, 0.6409, 0.5822], ["O", 0.7882, 0.3199, 0.7787], ["O", 0.7214, 0.1736, 0.4564], ["O", 0.6959, 0.3697, 0.5416], ["O", 0.7644, 0.9939, 0.4338], ["O", 0.7903, 0.7775, 0.7833], ["O", 0.3743, 0.8786, 0.433], ["O", 0.0137, 0.9723, 0.7551], ["O", 0.5227, 0.7858, 0.4825], ["O", 0.2233, 0.7478, 0.5222], ["Hf", 0.4532, 0.9675, 0.6502], ["O", 0.7446, 0.5675, 0.6205], ["Hf", 0.2575, 0.6962, 0.4427], ["O", 0.3242, 0.6736, 0.7441], ["O", 0.2534, 0.1444, 0.3937], ["Hf", 0.8921, 0.5769, 0.6752], ["O", 0.1656, 0.1212, 0.2752], ["Hf", 0.3997, 0.3766, 0.78], ["Hf", 0.6172, 0.7981, 0.554], ["Hf", 0.0467, 0.034, 0.8356], ["Hf", 0.1526, 0.0049, 0.3332], ["O", 0.6214, 0.0845, 0.6186], ["O", 0.1039, 0.2645, 0.3511], ["Hf", 0.8735, 0.2016, 0.7442], ["Hf", 0.3171, 0.0324, 0.7727], ["Hf", 0.7597, 0.0276, 0.6266], ["Hf", 0.1987, 0.4182, 0.5039], ["Hf", 0.6373, 0.2838, 0.4605], ["Hf", 0.0613, 0.714, 0.3633], ["O", 0.8856, 0.9503, 0.8695], ["O", 0.8228, 0.0166, 0.7051], ["O", 0.6152, 0.4318, 0.4256], ["Hf", 0.8486, 0.8639, 0.7039], ["O", 0.075, 0.48, 0.5367], ["O", 0.4552, 0.1189, 0.7044], ["O", 0.8049, 0.8794, 0.6126], ["O", 0.6039, 0.9155, 0.8796], ["Hf", 0.2079, 0.7254, 0.7629], ["O", 0.8804, 0.6078, 0.357], ["O", 0.9041, 0.4523, 0.6174], ["O", 0.0962, 0.708, 0.6382], ["Hf", 0.6127, 0.2841, 0.7592], ["H", 0.9981, 0.7944, 0.2658], ["H", 0.1514, 0.1903, 0.2845], ["H", 0.1133, 0.3464, 0.3464], ["H", 0.5204, 0.9382, 0.2369], ["H", 0.6325, 0.9725, 0.9115], ["H", 0.182, 0.2262, 0.9111], ["H", 0.1565, 0.638, 0.8721], ["H", 0.1597, 0.8888, 0.8619]]}, "definitions": "The barrier for holes is the channel's valence edge less the insulator's, and that for electrons is the insulator's conduction edge less the channel's. By our own rule, the glass's valence edge passes over one filled level for every 20 anions, which in oxides usually puts it 0.2 to 0.7 eV under the highest, and with nitrogen can put it further. Its conduction edge passes over up to as many empty levels that are spread over fewer than ten atoms.", "run_times": ["r²SCAN and HSE06 on the channel in our DFT code, 2 runs (3 to 12 atoms): 17 to 235 s each on 16 vCPUs (AMD EPYC, Intel Xeon).", "melt, quench and vibrations of the glass with PET-MAD, 6 runs (99 atoms): 858 to 1,550 s each on 4 vCPUs (AMD EPYC, Intel Xeon).", "r²SCAN relaxation of the glass in our DFT code, 6 runs (99 atoms): 121 to 575 s each on 16 vCPUs (AMD EPYC, Intel Xeon).", "levels of the glass in our DFT code, once with HSE06 and twice with dielectric-dependent PBE0, 6 runs (99 atoms): 457 to 883 s each on 16 vCPUs (AMD EPYC, Intel Xeon).", "melt and quench of the film with PET-MAD, 16 runs (147 atoms): 1,958 to 2,576 s each on 4 vCPUs (AMD EPYC).", "relaxation of the sheet on the film with PET-MAD and D3, 16 runs (183 atoms): 486 to 861 s each on 4 vCPUs (AMD EPYC).", "r²SCAN+rVV10 relaxation of the stack in our DFT code, 16 runs (183 atoms): 149 to 481 s each on 16 vCPUs (AMD EPYC, Intel Xeon)."]}